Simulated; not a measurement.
{"formula": "HoHP4O12", "space_group": "P2_1/c", "property": "band gap under pressure", "method": {"name": "r²SCAN, from cells of slightly less and more volume with the shape and atoms relaxed, at 0 K", "program": "our DFT code", "known_error": "In our tests of r²SCAN on nine mostly stiff crystals without moments, the gap's dE/d ln V was on average 1.0 eV from the measured one and its dE/dP 7 meV per GPa, though a soft crystal's error per GPa can be many times that; none of those tests used our PAW files with 4f in the core."}, "notes": ["With 4f held in the core, the band edges are those of the other electrons, and the real crystal may have a 4f level between them.", "The remaining notes are on the crystal's structure and ground state.", "Ho is calculated as trivalent, with its 4f electrons held in the core, so their moment and levels are left out. Its PAW file is pslibrary's, regenerated with an added f projector that was set by agreement with VASP.", "The gap in r²SCAN is usually too narrow, but the 4f levels that are left out, above all Pr's and Tb's, can really lie inside a wide gap, and make the real one narrower still."], "structure": {"cell": {"a": 13.639, "b": 7.121, "c": 9.607, "beta": 101.23}, "sites": [["Ho", "4e", 0.2303, 0.0564, 0.0604], ["H", "4e", 0.2893, 0.6373, 0.9444], ["P", "4e", 0.095, 0.1042, 0.713], ["P", "4e", 0.1125, 0.714, 0.7944], ["P", "4e", 0.3986, 0.152, 0.8106], ["P", "4e", 0.4009, 0.6782, 0.1254], ["O", "4e", 0.0143, 0.6776, 0.8564], ["O", "4e", 0.0825, 0.6174, 0.1862], ["O", "4e", 0.1162, 0.1408, 0.8687], ["O", "4e", 0.1354, 0.5502, 0.7098], ["O", "4e", 0.1642, 0.1735, 0.6233], ["O", "4e", 0.1913, 0.726, 0.4182], ["O", "4e", 0.3338, 0.6841, 0.6738], ["O", "4e", 0.3369, 0.0799, 0.9096], ["O", "4e", 0.3542, 0.5744, 0.9876], ["O", "4e", 0.3586, 0.2093, 0.1998], ["O", "4e", 0.4437, 0.5249, 0.2385], ["O", "4e", 0.4998, 0.7303, 0.5937]], "relaxed_in": "r²SCAN", "starting_structure": "a measured one from the Crystallography Open Database"}, "values": {"gap_slope_with_pressure_meV_per_GPa": 78.5, "gap_slope_with_log_volume_eV": -2.91, "least_direct_gap_slope_with_log_volume_eV": -3.55, "hydrostatic_bulk_modulus_GPa": 37.1}, "ground_state": {"method": "r²SCAN", "program": "our DFT code", "energy_above_hull_meV_per_atom": 0, "band_gap_eV": 6.52, "magnetic_order_without_4f_moments": "none"}, "notes_on_the_results": {"notes": ["With 2% less and more volume (steps of 0.02 in ln V), and the shape and atoms relaxed, the pressure changes by +0.77 and −0.71 GPa, which is a bulk modulus of 37.1 GPa. Each 1% of volume changes a by 0.22%, b by 0.38% and c by 0.44%, and the angles too.", "The r²SCAN gap changes by +57 meV when squeezed and by −59 meV when stretched, so dE/d ln V is −2.91 eV and dE/dP is 78.5 meV per GPa.", "The least direct gap changes by +69 meV when squeezed and by −73 meV when stretched, so its dE/d ln V is −3.55 eV and its dE/dP is 95.9 meV per GPa."]}, "run_times": {"this_property": ["Our DFT code, r²SCAN relaxation in a fixed cell, 7 runs (72 atoms, 50 k-points): from 66 s (5 steps) to 2.6 min (9 steps) on 16 vCPUs, summing to 13 min.", "Our DFT code, r²SCAN single point with band energies, 3 runs (72 atoms, 12 k-points, bands at 42 k-points): 27 to 41 s each on 16 vCPUs, summing to 1.8 min.", "Together these used 4.0 vCPU-hours."]}}